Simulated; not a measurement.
{"formula": "CeHf2MoO8", "space_group": "Cmmm", "property": "refractive index and optical absorption", "method": {"name": "r²SCAN+U by independent particles, moved to HSE06's gap, without excitons, local fields, phonons or spin–orbit coupling", "program": "dft", "known_error": "We have no test on magnets, and in our tests on 54 other crystals with direct gaps over 1.2 eV, it missed the refractive index measured below the gap by 3% on average."}, "notes": ["In a magnet one shift for all transitions is crude, and those within an ion's own shell, which colour many such crystals, are missing. r²SCAN+U misplaces the f levels of Ce, so the transitions from or to them are unreliable.", "The onsets share the error of HSE06's gap. In our one test on a magnet of a 4d or 5d metal HSE06's gap was about 2 eV wider than the measured one, and in 44 magnetic insulators of 3d metals it missed by 0.7 eV on average.", "The remaining notes are on the crystal's structure and ground state.", "The gap in r²SCAN+U may be too narrow, but a U on Mo or W can also open a gap in a crystal that is really a metal.", "r²SCAN+U can choose the wrong magnetic order, or give one to a crystal that really has none."], "caution": "Some of these results are doubtful; see the notes after them.", "structure": {"cell": {"a": 6.911, "b": 6.924, "c": 6.557}, "sites": [["Ce", "2a", 0, 0, 0], ["Hf", "4l", 0, 0.5, 0.2564], ["Mo", "2d", 0, 0, 0.5], ["O", "4i", 0, 0.3188, 0], ["O", "4j", 0, 0.2975, 0.5], ["O", "8o", 0.2014, 0, 0.272]], "relaxed_in": "r²SCAN+U (U = 1 eV on Ce and 2.7 eV on Mo)", "starting_structure": "a calculated one from the Alexandria database"}, "values": {"refractive_index_at_long_wavelengths": 2.3, "electronic_permittivity": 5.29, "refractive_index_at_589_nm": 3.28, "refractive_index_at_589_nm_by_polarisation": {"along a": 2.53, "along b": 2.38, "along c": 4.93}, "birefringence_at_long_wavelengths": 0.238, "birefringence_at_589_nm": 2.546, "abbe_number": null, "onset_of_direct_absorption_at_1_per_μm_eV": 1.96, "onset_above_band_gap_eV": 0.26, "onset_of_direct_absorption_at_10_per_μm_eV": 2.09, "direct_absorption_at_589_nm_per_μm": 17, "efficiency_of_an_ideal_solar_cell_0.5_μm_thick_by_direct_absorption_percent": 17.6}, "ground_state": {"method": "r²SCAN+U", "program": "dft", "energy_above_hull_meV_per_atom": 114, "magnetic_order": "antiferromagnetic"}, "notes_on_the_results": {"notes": ["Every transition is moved up by 0.49 eV, which makes the least direct gap 1.75 eV, as in HSE06. The band gap in HSE06 is 1.70 eV, and without phonons nothing is absorbed between the two.", "The transition across r²SCAN+U's least direct gap is forbidden or nearly so: its Kane energy 2|p|²/m is under 0.01 eV. No transition at that point up to 3.0 eV higher has a mean Kane energy of 1 eV.", "Some polarisation reaches 1 per μm at 1.78 eV, and at 2.06 eV all of them do, a spread of 0.28 eV. By axis, it is first reached at 1.98 eV along a, 1.96 eV along b and 1.78 eV along c. In between, the strongest absorption falls back to 0.77 per μm, at 1.88 eV.", "Up to 9 eV, the mean ε₂, smoothed by 0.1 eV, has peaks of 3.9 at 2.2 eV, 3.9 at 4.3 eV, 3.3 at 5.5 eV and 5.2 at 7.5 eV.", "Light of 589 nm lies above the direct gap, so the index there is the real part of a complex one, which we haven't tested and which can change fast with the wavelength. The mean index doesn't rise from 656 nm to 486, where it is 2.61 and 1.98, so it has no Abbe number.", "The mean indices, the absorption, its onsets and the efficiency are from n and k averaged over the three principal polarisations, whose permittivities are the eigenvalues of the complex tensor. The electronic permittivity is the mean of those eigenvalues in the static limit, and so needn't be the mean index squared. At 589 nm the three polarisations have indices of 2.38, 2.53 and 4.93, and coefficients 4πk/λ of 1.6, 3.8 and 46 per μm. Where the polarisations differ much, a real film or powder can be far from their mean, depending on its grains' size and orientation.", "Sunlight (AM1.5G) offers 22.5 mA/cm² above the band gap of 1.70 eV, of which a film 500 nm thick on a mirror, with no reflection at its front, absorbs 13.8. With only the radiative loss of a perfect absorber with that gap, a film's efficiency would be 17.6%.", "The order of its spins splits polarisations that the given structure makes alike, so the spread of the onsets is unsure, and the birefringence may owe something to that order.", "HSE06 can hold up moments and open a false gap in a compound of a 4d or 5d metal that is really a metal, as many ruthenates and molybdates are."]}, "run_times": {"this_property": ["HSE06 single point with band energies, 2 runs (24 atoms, 30 k-points, bands at 6 k-points, spin-polarised): 8.0 to 16 min each on 16 vCPUs (Intel Xeon).", "PBEsol+U single point, 2 runs (24 atoms, 12 k-points, spin-polarised): 9 to 12 s each on 4 vCPUs (AMD EPYC).", "PBEsol+U search for the lowest filling of the orbitals (24 atoms, 12 k-points, spin-polarised, light settings): 63 s on 4 vCPUs (AMD EPYC).", "r²SCAN+U single point with independent-particle optics, 2 runs (24 atoms, 128 k-points, spin-polarised): 67 s (1 k-point for the optics, 85 empty bands) and 21 min (123 empty bands, k·p interpolation between the k-points) on 16 vCPUs (Intel Xeon).", "Together these used 12 vCPU-hours."]}}